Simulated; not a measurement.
{"formula": "Ta2Ni3Zn", "space_group": "P6_3/mmc", "property": "plasma frequency and Fermi velocity", "method": {"name": "r²SCAN", "program": "The DFT code and BoltzTraP2 26.3.1", "known_error": "In our tests on 28 metals, its plasma frequencies missed the measured ones by 13% in the median and were mostly too high, most of all in the magnets Fe and FeSn, at 1.7 and 2.6 times the measured."}, "notes": ["BoltzTraP2 interpolated the bands from 675 irreducible k-points. The sums over the Fermi surface are at 300 K, without spin–orbit coupling. The plasma frequency is Drude's, unscreened. All electrons are taken to have one mean free path λ, which isn't calculated. Correlations that make electrons heavier are left out.", "These are the figures of the magnetic order that is given, and can change much with that order.", "The remaining notes are on the crystal's structure and ground state.", "The magnetic orders were compared without spin–orbit coupling, which is strong on Ta, and can change which is lowest."], "caution": "The crystal's structure or ground state is in some doubt; see the notes after the results.", "structure": {"cell": {"a": 4.842, "c": 7.731}, "sites": [["Ta", "4f", "1/3", "2/3", 0.0618], ["Ni", "6h", 0.8289, 0.6578, 0.25], ["Zn", "2a", 0, 0, 0]], "relaxed_in": "r²SCAN", "starting_structure": "a calculated one from the Alexandria database"}, "values": {"plasma_frequency_eV": 2.94, "rms_fermi_velocity_1e5_m_per_s": 2.4, "resistivity_times_mean_free_path_1e-16_ohm_m2": 15.5, "lowest_plasma_frequency_eV": 2.91, "highest_plasma_frequency_eV": 2.99, "resistivity_times_mean_free_path_along_best_axis_1e-16_ohm_m2": 13.5, "resistivity_times_mean_free_path_along_worst_axis_1e-16_ohm_m2": 16.8, "spin_polarisation_of_current_percent": -7}, "ground_state": {"method": "r²SCAN", "program": "dft", "energy_above_hull_meV_per_atom": 68, "magnetic_order": "ferromagnetic", "kind_of_order_is_decided_in_this_method": false}, "notes_on_the_results": {"notes": ["The plasma frequency is 2.91 eV in the ab plane and 2.99 along c, with a root mean square of 2.94.", "The resistivity times λ is 16.8 × 10⁻¹⁶ Ω m² in the ab plane and 13.5 along c, with a harmonic mean of 15.5.", "The mean plasma frequency is 2.01 eV for the majority spin and 2.14 eV for the minority spin, which add in squares. In these sums the two spins have 0.42 and 0.32 states per eV and atom, with root-mean-square velocities of 2.18 and 2.67 × 10⁵ m/s. With one relaxation time, the current's spin polarisation is 7%, in favour of the minority spin.", "The remaining notes are on the crystal's structure and ground state.", "The magnetic order is undecided, since the lowest states are too close to rank with confidence. DFT often gives a metal weak moments that the real one lacks, so this one's may not be real."]}, "run_times": {"this_property": ["r²SCAN single point with band energies, 8 runs (12 atoms, 700 k-points, spin-polarised): from 11 s (bands at 56 k-points) to 44 s (bands at 320 k-points) on 16 vCPUs (AMD EPYC), summing to 3.0 min.", "BoltzTraP2, band interpolation and Boltzmann transport, 4 runs (12 atoms, 20 bands): from 5 s (56 irreducible k-points) to 11 s (675 irreducible k-points) on 4 vCPUs (Intel Xeon), summing to 30 s.", "Together these used 50 vCPU-minutes."]}}